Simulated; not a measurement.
{"formula": "SrSnO3", "space_group": "Cmcm", "property": "point defect", "of": {"defect": "Sb on Sn's site"}, "method": {"name": "DD-RSH-CAM supercell at one k-point, with the atoms held where r²SCAN left them after a search in PBEsol, and corrected for its size", "program": "VASP 6.6.1, with our DFT code for the band gap and the permittivities, and pydefect 0.10.1 for the correction", "known_error": "Seventeen donors' levels were 0.19 eV from measured ones on average, but the six deeper than 0.1 eV were 0.4 off and the worst 1.7."}, "notes": ["Charges from +1 to −1 were calculated, in a supercell of 50 atoms whose images lie 9.5 Å apart. There, at one mean-value k-point, away from Γ, VASP relaxed eleven defect structures with PBEsol, and then, with r²SCAN, the best at each charge that the defect held. A relaxation stops, often at its first step in the second functional, once it is predicted to gain under 4 meV more in the first or 8 meV in the second, and that gain is counted. One that runs out of steps may have up to 50 meV left. The size correction (after Kumagai and Oba) uses a static permittivity of 11.0 to 13.3 by axis.", "VASP then ran DD-RSH-CAM on four of the defect's structures and on the perfect cell, with the atoms held. Those are the states that were stable in r²SCAN or might become so, and the hybrid hasn't tested any other charge. The valence-band top is the perfect cell's highest level, moved by r²SCAN's step from its k-point to the true top, and the gap of 5.5 eV is DD-RSH-CAM's by our DFT code. These values leave out spin–orbit coupling, which hardly changes the ground state's gap. DD-RSH-CAM's share of exact exchange falls from 100% at short range to 25% at long range, which is the inverse of the crystal's electronic permittivity, and is half way between at 0.3 Å.", "Only the nearest neighbours are listed, so longer bonds may be left out.", "In our tests on nine oxides of Zn, Cd or main-group metals, DD-RSH-CAM's gap was always wider than the measured one, by 0.7 eV on average. So this gap may be too wide, and levels may lie nearer one edge or both than is given.", "The remaining notes are on the crystal's structure and ground state.", "The gap in r²SCAN is typically 20 to 30% too narrow, by our tests."], "caution": "Some of these results are doubtful; see the notes after them.", "structure": {"cell": {"a": 3.187, "b": 10.78, "c": 7.706}, "sites": [["Sr", "4c", 0, 0.2562, 0.25], ["Sn", "4a", 0, 0, 0], ["O", "4c", 0, 0.9337, 0.25], ["O", "8f", 0, 0.3748, 0.5489]], "relaxed_in": "r²SCAN", "starting_structure": "a calculated one from the Alexandria database"}, "values": {"host_band_gap_eV": 5.47, "stable_charges": null, "transition_levels": [{"charges": "+1/-1", "above_valence_band_eV": null, "below_conduction_band_eV": null}]}, "ground_state": {"method": "r²SCAN", "program": "our DFT code", "energy_above_hull_meV_per_atom": 68, "magnetic_order": "none"}, "notes_on_the_results": {"notes": ["As the Fermi level rises through the gap, the defect's charge seems to go from +1 to −1. (+1/−1) isn't settled: at a charge of 0, the study in r²SCAN, with self-interaction taken out, traps its electron, and the hybrid binds it less than that study does, and by under 0.6 eV if at all, on a structure from that study. Whatever that state's energy, the charges +1 and −1 cross 5.22 eV above the valence-band top and 0.25 eV below the conduction-band bottom, so the donor level is at least that deep. The charge of −1 may not be stable at all, since the state at a charge of 0 may lie lower.", "Counting from the valence-band top, the study from r²SCAN's energies, in HSE06's gap of 4.1 eV, has (+1/0) at 3.64 eV. That puts (+1/0) 0.49 eV below HSE06's conduction-band bottom. That study's energy at a charge of 0 isn't plain r²SCAN's, whose self-interaction tends to spread a carrier. The trapped electron's energy is taken from its orbital, as calculated in the same structure without that carrier. Not all of that study's levels are settled.", "At a charge of +1, it has 6 O at 1.99 to 2.04 Å, where Sn had 6 O at 2.05 to 2.12 Å. At a charge of −1, it has 6 O at 2.18 to 2.30 Å, where Sn had 6 O at 2.05 to 2.12 Å.", "With self-interaction taken out, the study in r²SCAN traps an electron 0.49 eV from the conduction-band bottom, at a charge of 0. Methods can differ by half an eV or more on such a carrier, even on one structure.", "These further numbers aren't settled. A state at a charge of 0 isn't counted, since a carrier is bound less than in r²SCAN with its self-interaction taken out. If it is counted, then by DD-RSH-CAM's own states, at +1, 0 and −1, (+1/0) lies 0.03 eV inside the conduction band.", "No starting structure put a second electron into the first one's distortion, so a state with two may lie lower than any here, which would deepen its level or add one.", "The remaining notes are on the crystal's structure and ground state.", "The crystal lies 68 meV per atom above another structure of this formula, a measured one (COD 9014162) in space group Pnma."]}, "run_times": {"this_property": ["Our DFT code, r²SCAN DFPT permittivity and Born charges with their ground state (10 atoms, 80 k-points, further k-points of its own for the field's response): 11 s on 16 vCPUs (Intel Xeon).", "Our DFT code, RPA@r²SCAN dielectric matrix at one q-point with its ground state (10 atoms, 5 k-points, 1,188 empty bands, 150 eV screening cutoff): 17 s on 16 vCPUs (Intel Xeon).", "Our DFT code, DD-RSH-CAM single point (10 atoms, 48 k-points): 11 s on 16 vCPUs (AMD EPYC).", "Our DFT code, DD-RSH-CAM's screened stand-in single point with band energies (10 atoms, 48 k-points, bands at 1 k-point): 23 s on 16 vCPUs (Intel Xeon).", "Our DFT code, r²SCAN single point (10 atoms, 80 k-points): 4 s on 4 vCPUs (AMD EPYC).", "Our DFT code, HSE06 single point with band energies (10 atoms, 48 k-points, bands at 1 k-point): 31 s on 16 vCPUs (Intel Xeon).", "Our DFT code, r²SCAN single point with band energies (10 atoms, 144 k-points, bands at 4 k-points): 9 s on 4 vCPUs (Intel Xeon).", "Our DFT code, r²SCAN DFPT Γ-point phonons, permittivity and Born charges with their ground state (10 atoms, 80 k-points, further k-points of its own for the field's response): 31 s on 16 vCPUs (Intel Xeon).", "pydefect, finite-size charge corrections, 17 runs: 1 to 2 s each on 4 vCPUs (AMD EPYC), summing to 32 s.", "Its runs, timed or not, include those on the perfect crystal, and the semilocal search for the defect's structures."]}}